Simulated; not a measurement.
{"formula": "GeSi", "space_group": "F-43m", "property": "a dopant's or impurity's charge states, levels and formation energy", "of": {"defect": "In on Si's site"}, "series": ["Guests on Si's site in GeSi (F-43m)", "In on Si's site in different crystals"], "results": {"r²SCAN": {"method": {"name": "r²SCAN supercell at one k-point, searched from several starting structures in PBEsol, corrected for its size, and set against HSE06's band edges, with the energies of the states that are stable or nearly so from a larger supercell of 128 atoms at four k-points", "program": "VASP 6.6.1 for the supercells and the alignment of the band edges, and our DFT code for the host's permittivities, gap in HSE06 and competing phases, with our own scripts for the search, the relaxations and the size correction", "known_error": "As it's run here, 23 levels of single acceptors were 0.20 eV from measured ones on average, or 48% of their mean depth, and mostly too deep. It gave no value for 1 more, which may be the harder ones. The tests of the method as it's run here weren't blind: the calculation, and our rules for which values count, were refined after results on those cases had been seen, though nothing was fitted to them. With earlier builds and no larger supercell, a blind test missed our pass mark on 15 acceptors, whose depths were 0.20 eV from measured ones on average (75% of the mean depth), and mostly too large. Formation energies were checked only for 8 interstitial 3d metals in Si, and were 0.43 eV (16%) from measured ones on average, and mostly too low.", "formation_energies": "They are VASP's, all shifted by under 0.01 eV, which is our DFT code's difference from it on single points at a charge of −1, each with its own elements. That is because VASP's PAW files here are lighter."}, "values": {"host_band_gap_in_HSE06_eV": 1.09, "stable_charges": [0, -1], "further_charges_may_be_stable": true, "transition_levels": [{"charges": "0/-1", "above_valence_band_eV": 0.15, "below_conduction_band_eV": 0.94}], "formation_energy_with_fermi_level_at_valence_band_top_eV": {"0": 1.15, "-1": 1.3}, "formation_energy_with_fermi_level_in_mid_gap_eV": 0.75, "growth_for_these_energies": {"favours_the_defect": "most", "chemical_potentials_from_elements_at_0_K_eV": {"In": 0.0, "Si": 0.0}, "in_equilibrium_with": ["the phases into which the crystal would decompose, in its place", "elemental In", "elemental Si"]}, "unpaired_electrons": {"0": 1, "-1": 0}}, "bader_charges": {"method": "Bader's partition of r²SCAN's density in our DFT code, on VASP's structures and spins, in units of e. They are usually much smaller than formal charges.", "by_the_cell's_charge": {"0": {"guest": 0.41, "atom_that_it_replaces": 0.34, "nearest_neighbours": [{"element": "Ge", "count": 4, "mean_charge": -0.43, "in_the_perfect_crystal": -0.34}]}, "−1": {"guest": 0.4, "atom_that_it_replaces": 0.34, "nearest_neighbours": [{"element": "Ge", "count": 4, "mean_charge": -0.44, "in_the_perfect_crystal": -0.34}]}}}, "second_code": {"method": "Our DFT code repeated the stable states in r²SCAN as single points on VASP's structures and spins, with its own PAW files and its own energies of the elements. It then searched each for a lower electronic state, with the spin free and the atoms held. The structures, the band edges, any change in a larger supercell and any hydrogen-like estimate are taken from the first calculation, so those aren't checked.", "levels_above_valence_band": {"(0/−1)": {"VASP_eV": 0.15, "dft_eV": 0.15, "difference_as_percent_of_the_gap": -0.2}}, "formation_energy_from_the_elements_in_mid_gap": {"VASP_eV": 0.75, "dft_eV": 0.75, "difference_as_percent": 0.1}, "search_by_charge": {"0": "It found no state more than 0.05 eV lower.", "−1": "It found no state more than 0.05 eV lower."}}}, "HSE06": {"method": {"name": "HSE06 supercell at one k-point, with the atoms relaxed from where r²SCAN left them after a search in PBEsol, and corrected for its size, with r²SCAN's changes of energy in a larger supercell of 128 atoms at four k-points", "program": "Our DFT code, after the semilocal runs in VASP 6.6.1, with our own scripts for the search, the relaxations and the size correction", "known_error": "As it's run here, 22 levels of single acceptors were 0.12 eV from measured ones on average, or 29% of their mean depth. It gave no value for 2 more, which may be the harder ones. The tests of the method as it's run here weren't blind: the calculation, and our rules for which values count, were refined after results on those cases had been seen, though nothing was fitted to them."}, "values": {"host_band_gap_eV": 1.09, "stable_charges": [0, -1], "further_charges_may_be_stable": true, "transition_levels": [{"charges": "0/-1", "above_valence_band_eV": 0.22, "below_conduction_band_eV": 0.87, "doubt": "Its hole may be widely spread, which in so small a cell makes it too deep"}]}}, "DD-RSH-CAM": {"method": {"name": "DD-RSH-CAM supercell at one k-point, with the atoms relaxed from where r²SCAN left them after a search in PBEsol, and corrected for its size, with r²SCAN's changes of energy in a larger supercell of 128 atoms at four k-points", "program": "Our DFT code, after the semilocal runs in VASP 6.6.1, with our own scripts for the search, the relaxations and the size correction", "known_error": "As it's run here, 20 levels of single acceptors were 0.53 eV from measured ones on average, or 122% of their mean depth, and mostly too deep. We count that as a miss. It gave no value for 4 more, which may be the harder ones. The tests of the method as it's run here weren't blind: the calculation, and our rules for which values count, were refined after results on those cases had been seen, though nothing was fitted to them."}, "values": {"host_band_gap_eV": 1.01, "stable_charges": [0, -1], "further_charges_may_be_stable": true, "transition_levels": [{"charges": "0/-1", "above_valence_band_eV": 0.27, "below_conduction_band_eV": 0.74, "doubt": "Its hole may be widely spread, which in so small a cell makes it too deep"}]}}}, "agreement": "The functionals r²SCAN, HSE06 and DD-RSH-CAM agree that this defect can turn negative (an acceptor level), and that it is stable at a charge of 0 and −1. A level counts here however deep it is, and needn't dope the crystal. Further charges may be stable in each. The one level that can be compared is (0/−1): r²SCAN, HSE06 and DD-RSH-CAM put it 14%, 20% and 27% of the way up their gaps, and differ by 13% of the gap. These results aren't independent: the hybrids start from r²SCAN's structures and spins, or from each other's, and try no other charge, and r²SCAN takes HSE06's band edges.", "formation_energy_from_the_elements_in_mid_gap": {"about": "The guest comes from its element at 0 K, and any atom that it replaces returns to its own, so no compound limits their chemical potentials. The Fermi level is in the middle of HSE06's gap, and each method has its own lowest charge there. The elements have r²SCAN's structures and magnetic orders in each method, but for weak moments and moves worth under 0.05 eV, and any change that r²SCAN found in a larger supercell is added in each. Unless it's noted otherwise, the r²SCAN and rev-vdW-DF2 values are VASP's, shifted by our DFT code's difference from it on single points in r²SCAN. The HSE06 value comes from the same code and supercells as its levels, with no dispersion forces. The rev-vdW-DF2 value comes from single points in VASP on r²SCAN's structures and spins, at each charge within 0.5 eV of the lowest in r²SCAN. HSE06's and rev-vdW-DF2's formation energies haven't been checked against measurements.", "r²SCAN": {"program": "VASP, shifted towards our DFT code", "charge": -1, "energy_eV": 0.75}, "HSE06": {"program": "our DFT code", "charge": -1, "energy_eV": 0.87, "by_charge_with_fermi_level_at_valence_band_top_eV": {"0": 1.2, "−1": 1.42}}, "rev-vdW-DF2": {"program": "VASP, shifted towards our DFT code", "charge": -1, "energy_eV": 0.96}, "agreement": {"on_the_sign": "they agree", "spread_eV": 0.21, "spread_as_percent_of_the_mean_size": 24}}, "explaining_quantities": {"about": "These are for the first supercell, and the charges that came out stable, except those whose energy is only an estimate. Each functional relaxes from the last one's structure, and stops once it's predicted to gain under 8 meV more (16 in r²SCAN, after its first step), so distances may be a few hundredths of an Å off its own minimum, or still the last one's. One k-point can split bonds that should be equal, by as much as 6% for a soft centre in a narrow gap, and so a splitting of that size doesn't show a real distortion. A guest's move off its site may be false too. Orbitals are Kohn–Sham ones at the supercell's one k-point, which misses the band edges, and count from that functional's own valence-band top with no correction for the cell's charge, so they aren't transition levels. The nearest atoms needn't all be bonded.", "host_band_edges_on_r²SCAN's_structure_with_the_mean_potentials_aligned": {"r²SCAN": {"valence_band_top_eV": 0.0, "conduction_band_bottom_eV": 0.78}, "HSE06": {"valence_band_top_eV": -0.21, "conduction_band_bottom_eV": 0.89}}, "host_static_permittivity_in_r²SCAN_principal_values": [13.0, 13.0, 13.0], "r²SCAN": {"moments_and_shares": "within VASP's atomic spheres", "nearest_atoms_of_the_replaced_atom_Å": {"Ge": [2.4, 2.4, 2.41, 2.4]}, "by_charge": {"0": {"no_atom_moved_in_this_functional": true, "nearest_atoms_Å": {"Ge": [2.52, 2.52, 2.57, 2.57]}, "guest_off_its_site_Å": 0.01, "largest_move_of_a_host_atom_Å": 0.18, "the_cell's_moment_μB": 1, "moment_on_the_guest_μB": 0.06, "highest_filled_orbital": {"eV": 0.03, "percent_on_the_guest": 8}, "lowest_empty_orbital": {"eV": 0.21, "percent_on_the_guest": 10}}, "-1": {"no_atom_moved_in_this_functional": true, "nearest_atoms_Å": {"Ge": [2.52, 2.52, 2.53, 2.53]}, "guest_off_its_site_Å": 0.01, "largest_move_of_a_host_atom_Å": 0.13, "the_cell's_moment_μB": 0, "highest_filled_orbital": {"eV": 0.08, "percent_on_the_guest": 10}, "lowest_empty_orbital": {"eV": 1.23, "percent_on_the_guest": 1}}}}, "HSE06": {"moments_and_shares": "Hirshfeld's and Voronoi's, in our DFT code", "nearest_atoms_of_the_replaced_atom_Å": {"Ge": [2.4, 2.4, 2.41, 2.4]}, "by_charge": {"0": {"nearest_atoms_Å": {"Ge": [2.52, 2.52, 2.58, 2.59]}, "guest_off_its_site_Å": 0.03, "largest_move_of_a_host_atom_Å": 0.18, "the_cell's_moment_μB": 1, "moment_on_the_guest_μB": 0.11, "highest_filled_orbital": {"eV": -0.04, "percent_on_the_guest": 6}, "lowest_empty_orbital": {"eV": 0.43, "percent_on_the_guest": 10}}, "-1": {"no_atom_moved_in_this_functional": true, "nearest_atoms_Å": {"Ge": [2.52, 2.52, 2.53, 2.53]}, "guest_off_its_site_Å": 0.01, "largest_move_of_a_host_atom_Å": 0.13, "the_cell's_moment_μB": 0, "highest_filled_orbital": {"eV": 0.0, "percent_on_the_guest": 7}, "lowest_empty_orbital": {"eV": 1.58, "percent_on_the_guest": 1}}}}, "DD-RSH-CAM": {"moments_and_shares": "Hirshfeld's and Voronoi's, in our DFT code", "nearest_atoms_of_the_replaced_atom_Å": {"Ge": [2.4, 2.4, 2.41, 2.4]}, "by_charge": {"0": {"nearest_atoms_Å": {"Ge": [2.53, 2.53, 2.59, 2.59]}, "guest_off_its_site_Å": 0.02, "largest_move_of_a_host_atom_Å": 0.18, "the_cell's_moment_μB": 1, "moment_on_the_guest_μB": 0.11, "highest_filled_orbital": {"eV": 0.0, "percent_on_the_guest": 6}, "lowest_empty_orbital": {"eV": 0.49, "percent_on_the_guest": 10}}, "-1": {"no_atom_moved_in_this_functional": true, "nearest_atoms_Å": {"Ge": [2.52, 2.52, 2.53, 2.53]}, "guest_off_its_site_Å": 0.01, "largest_move_of_a_host_atom_Å": 0.13, "the_cell's_moment_μB": 0, "highest_filled_orbital": {"eV": 0.03, "percent_on_the_guest": 8}, "lowest_empty_orbital": {"eV": 1.48, "percent_on_the_guest": 1}}}}}, "structure": {"host": {"relaxed_in": "r²SCAN", "relaxed_by": "our DFT code", "cell": {"a": 5.547}, "sites": [["Ge", "4a", 0, 0, 0], ["Si", "4c", 0.25, 0.25, 0.25]], "starting_structure": "a calculated one from the Materials Project"}, "defect_in_r²SCAN": {"supercell_vectors_Å": [[-8.32, 0.0, 8.32], [0.0, 8.32, 8.32], [-8.32, 8.32, 0.0]], "the_16_nearest_atoms_from_the_guest_by_charge_Å": {"0": [["Ge", -1.46, -1.44, -1.47], ["Ge", 1.47, -1.44, 1.46], ["Ge", 1.46, 1.51, -1.47], ["Ge", -1.47, 1.52, 1.47], ["Si", -2.78, 0.0, 2.78], ["Si", 0.02, -2.78, 2.77], ["Si", -2.78, -2.78, -0.02], ["Si", 2.78, -2.78, 0.01], ["Si", 2.78, 0.0, -2.78], ["Si", 2.79, -0.01, 2.78], ["Si", -0.01, -2.78, -2.79], ["Si", -2.78, -0.01, -2.79], ["Si", 0.01, 2.8, 2.79], ["Si", -2.79, 2.8, -0.01], ["Si", 2.8, 2.8, -0.01], ["Si", 0.0, 2.8, -2.8]], "-1": [["Ge", 1.45, 1.46, -1.46], ["Ge", -1.46, 1.46, 1.46], ["Ge", 1.46, -1.46, 1.46], ["Ge", -1.47, -1.45, -1.46], ["Si", 2.78, -2.77, 0.02], ["Si", 2.77, -0.01, 2.78], ["Si", 0.01, -2.77, 2.79], ["Si", -0.03, -2.77, -2.79], ["Si", -2.78, -0.01, -2.78], ["Si", -2.79, -2.77, -0.02], ["Si", 2.77, 2.8, -0.02], ["Si", -0.03, 2.79, 2.78], ["Si", 0.01, 2.79, -2.78], ["Si", -2.79, 2.79, 0.02], ["Si", 2.79, 0.03, -2.79], ["Si", -2.8, 0.03, 2.79]]}}}, "notes": {"on all the methods": ["Charges from +1 to −1 were calculated, in a supercell of 54 atoms whose images lie 11.8 Å apart. There, at one mean-value k-point, away from Γ, VASP relaxed 21 defect structures with PBEsol, and then, with r²SCAN, the best at each charge that the defect held. A relaxation stops, often at its first step in the second functional, once it is predicted to gain under 4 meV more in the first or 8 meV in the second (16 after its first step), and that gain is counted. One that runs out of steps may have up to 50 meV left. The size correction (after Kumagai and Oba) uses a static permittivity of 13.0. Of the structures in PBEsol, 12 began from random distortions, at charges of +1, 0 and −1. Where PBEsol left other forms near the best there, the lowest few were relaxed in r²SCAN too. That stage found no clearly lower state that is counted.", "Only the nearest neighbours are listed, so longer bonds may be left out.", "Every value leaves out spin–orbit coupling, which in r²SCAN narrows the host's gap by 0.06 eV (7%).", "The host was relaxed with its symmetry kept. On a coarser k-mesh that both codes took, VASP's gap with the supercell's PAW files differs from our DFT code's in HSE06 by +0.009 eV (+0.9%), and in DD-RSH-CAM by +0.058 eV (+5.8%). The conduction-band bottom is set by our DFT code's gap, so depths below it from VASP's cells would change by as much against VASP's own.", "DD-RSH-CAM's share of exact exchange comes from the electronic permittivity in r²SCAN, and wasn't made self-consistent. Fitted to the screening in the random-phase approximation on r²SCAN's bands, its inverse range is 1.22 Å⁻¹.", "The search can still miss a lower structure. In 91 settled defects of a random sample, twelve further random starting structures at each charge that they held lowered the least energy at some Fermi level by over 0.1 eV in 11, in r²SCAN's first supercell. The median of those falls was 0.4 eV (17% of the gap), and the largest 1.9 eV. Counting unstable charges too, 27 of 424 states fell by over 0.1 eV. This record's values include no such further random structures.", "To scale any error here, 0.1 eV is 9.1% of this crystal's gap in HSE06. The tests and other runs of ours that the methods' notes cite mostly used earlier builds of the programs."], "on r²SCAN": ["Aligned by the mean electrostatic potential, HSE06's valence-band top lies 0.21 eV below r²SCAN's, and its conduction-band bottom 0.11 eV above r²SCAN's, whose gap is 0.78 eV with the supercell's settings. Unless it is said below, a deep level stays put while those edges move, so its depth changes by that edge's shift.", "With r²SCAN, VASP also relaxed the states that are stable or nearly so in a larger supercell, of 128 atoms whose images lie 15.7 Å apart, and corrected them likewise. That changed their energies by −0.02 eV at 0 and −0.10 eV at −1. In that cell they and the perfect crystal were last relaxed with four k-points in place of one, which by itself changed their energies by up to 0.01 eV, except that a state with a trapped or a widely spread carrier kept one, and takes that change from a state without it. The results include those changes, while the structures and the relaxation that follows a capture are the first cell's. Any other charge takes the change of the nearest one that was repeated. Counting from the valence-band top, the first cell alone gave (0/−1) at 0.24 eV. A still larger cell might move the formation energy by up to as much again, either way.", "At a charge of 0 the hole has a wide orbital made of the band's own states, so that hole's energy is counted from the valence-band top, and moves with it from r²SCAN to HSE06.", "At a charge of −1, it has 4 Ge at 2.53 Å, where Si had 4 Ge at 2.40 Å. At a charge of 0, with one unpaired electron and 41% of the atoms' spin on three Ge and one In, it has 4 Ge at 2.52 to 2.57 Å, where Si had 4 Ge at 2.40 Å.", "These energies put the crystal 14 meV per atom above its competing phases of other formulas, which is within the functional's error, so it is taken as level with them, which narrows the chemical potentials' range or fixes them.", "The following capture's numbers are only for information, and aren't settled, since a carrier has a wide orbital, which so small a cell confines. At a charge of 0 the defect can capture an electron from the conduction-band bottom, which frees 0.94 eV. The atoms then move, by 1.0 amu^½ Å in mass-weighted distance, and give 0.08 eV to phonons, so the emission peaks at 0.86 eV. They relax too little within the cell for the phonons' energy to be told from noise, but by a classical estimate the band is 0.15 eV wide at half its height at 300 K. As it came, that energy is 40 meV, for a Huang–Rhys factor of 2.1, which is only for information. The two states' parabolas cross 2.2 eV up, which is the classical barrier to capture without light. Any error in HSE06's gap passes into these energies.", "These further numbers aren't settled. A state at a charge of +1 isn't counted, since a carrier is too loosely held for this method to be trusted on its energy. If it is counted, then by r²SCAN's own states, at +1, 0 and −1, (+1/0) lies 0.01 eV above the valence-band top. A carrier in a wide orbital is counted from its band edge there, and moves with it from r²SCAN to HSE06. The energy of so spread a hole depends on the cell. At its one k-point, the perfect crystal's highest filled level lies 0.18 eV below the valence-band top.", "The chemical potentials rest on energies at 0 K in r²SCAN, by our DFT code, of the elements, the host and any competing phases, each relaxed within its symmetry and searched for lower magnetic states in small cells. Those phases were picked from lists of known and predicted crystals by earlier calculations and learned potentials' estimates, so one may have been missed. Unmeasured cells that seem to be only the host with a little of the guest weren't counted."], "on HSE06": ["Our DFT code then relaxed the perfect cell and three of the defect's structures in HSE06, on the same lattice. The perfect cell's atoms hardly moved. The valence-band top is the perfect cell's highest level, moved by HSE06's step from its k-point to the true top, and the gap of 1.1 eV is HSE06's by our DFT code.", "A carrier is widely spread in the hybrid. In so small a cell such a hole's exchange with itself and the size correction tend to make its level too deep, and it may really be shallow.", "At each structure's end our DFT code searched for a lower electronic state, with the net spin free. The atoms were held in that search, so it can miss a state that is lower only once they have moved. For the states that count it found none more than 0.03 eV lower.", "With r²SCAN, VASP also relaxed the states that are stable or nearly so in a larger supercell, of 128 atoms whose images lie 15.7 Å apart, and corrected them likewise. That changed their energies by −0.02 eV at 0 and −0.10 eV at −1. In that cell they and the perfect crystal were last relaxed with four k-points in place of one, which by itself changed their energies by up to 0.01 eV, except that a state with a trapped or a widely spread carrier kept one, and takes that change from a state without it. HSE06 wasn't run in that cell, and its energies at those charges are given the same changes. Any other charge takes the change of the nearest one that was repeated.", "As the Fermi level rises through the gap, the defect's charge goes from 0 to −1. (0/−1) lies 0.22 eV above the valence-band top and 0.87 eV below the conduction-band bottom. No positive state was found to be stable in the gap.", "Counting from the valence-band top, the study from r²SCAN's energies, in the same gap, has (0/−1) at 0.15 eV.", "At a charge of −1, it has 4 Ge at 2.53 Å, where Si had 4 Ge at 2.40 Å. At a charge of 0, with one unpaired electron and 55% of the atoms' spin on three Ge, one In and two Si, it has 4 Ge at 2.52 to 2.59 Å, where Si had 4 Ge at 2.40 Å.", "The defect's own relaxation in HSE06 gained 0.01 eV at 0 and 0.00 eV at −1. At a charge of 0 a carrier has a wide orbital, which in so small a cell gains up to 0.11 eV too much by exchange with itself, so it may be bound that much less.", "The following capture's numbers are only for information, and aren't settled, since a carrier has a wide orbital, which so small a cell confines. At a charge of 0 the defect can capture an electron from the conduction-band bottom, which frees 0.87 eV. The atoms then move, by 1.1 amu^½ Å in mass-weighted distance, and give 0.13 eV to phonons, so the emission peaks at 0.75 eV. By the forces that set off that motion, the phonons' mean energy is 38 meV, and so the Huang–Rhys factor is 3.3. That makes the band 0.16 eV wide at half its height in the cold, and 0.21 eV at 300 K. The two states' parabolas cross 1.1 eV up, which is the classical barrier to capture without light. Any error in HSE06's gap passes into these energies.", "These further numbers aren't settled. A state at a charge of +1 isn't counted, since a carrier is held only weakly or loosely, and a distortion that wasn't calculated might trap it. If it is counted, then by HSE06's own states, at +1, 0 and −1, (+1/0) lies 0.06 eV above the valence-band top. The energy of so spread a hole depends on the cell. At its one k-point, the perfect crystal's highest filled level lies 0.26 eV below the valence-band top, and the hole gains up to 0.11 eV by exchange with itself."], "on DD-RSH-CAM": ["Our DFT code then relaxed the perfect cell and three of the defect's structures in DD-RSH-CAM, on the same lattice. The perfect cell's atoms hardly moved. The valence-band top is the perfect cell's highest level, moved by DD-RSH-CAM's step from its k-point to the true top, and the gap of 1.0 eV is DD-RSH-CAM's by our DFT code. DD-RSH-CAM's share of exact exchange falls from 100% at short range to 8% at long range, which is the inverse of the crystal's electronic permittivity, and is half way between at 0.4 Å.", "A carrier is widely spread in the hybrid. In so small a cell such a hole's exchange with itself and the size correction tend to make its level too deep, and it may really be shallow.", "At each structure's end our DFT code searched for a lower electronic state, with the net spin free. The atoms were held in that search, so it can miss a state that is lower only once they have moved. For the states that count it found none more than 0.03 eV lower.", "With r²SCAN, VASP also relaxed the states that are stable or nearly so in a larger supercell, of 128 atoms whose images lie 15.7 Å apart, and corrected them likewise. That changed their energies by −0.02 eV at 0 and −0.10 eV at −1. In that cell they and the perfect crystal were last relaxed with four k-points in place of one, which by itself changed their energies by up to 0.01 eV, except that a state with a trapped or a widely spread carrier kept one, and takes that change from a state without it. DD-RSH-CAM wasn't run in that cell, and its energies at those charges are given the same changes. Any other charge takes the change of the nearest one that was repeated.", "As the Fermi level rises through the gap, the defect's charge goes from 0 to −1. (0/−1) lies 0.27 eV above the valence-band top and 0.74 eV below the conduction-band bottom. No positive state was found to be stable in the gap.", "Counting from the valence-band top, the study from r²SCAN's energies, in HSE06's gap of 1.1 eV, has (0/−1) at 0.15 eV. That puts (0/−1) 0.94 eV below HSE06's conduction-band bottom.", "At a charge of −1, it has 4 Ge at 2.53 Å, where Si had 4 Ge at 2.40 Å. At a charge of 0, with one unpaired electron and 52% of the atoms' spin on three Ge, one In and two Si, it has 4 Ge at 2.53 to 2.59 Å, where Si had 4 Ge at 2.40 Å.", "The defect's own relaxation in DD-RSH-CAM gained 0.00 eV at 0 and 0.00 eV at −1. At a charge of 0 a carrier has a wide orbital, which in so small a cell gains up to 0.14 eV too much by exchange with itself, so it may be bound that much less.", "The following capture's numbers are only for information, and aren't settled, since a carrier has a wide orbital, which so small a cell confines. At a charge of 0 the defect can capture an electron from the conduction-band bottom, which frees 0.74 eV. The atoms then move, by 1.1 amu^½ Å in mass-weighted distance, and give 0.12 eV to phonons, so the emission peaks at 0.62 eV. By the forces that set off that motion, the phonons' mean energy is 38 meV, and so the Huang–Rhys factor is 3.1. That makes the band 0.16 eV wide at half its height in the cold, and 0.20 eV at 300 K. The two states' parabolas cross 0.83 eV up, which is the classical barrier to capture without light. Any error in DD-RSH-CAM's gap passes into these energies.", "These further numbers aren't settled. A state at a charge of +1 isn't counted, since a carrier is held only weakly or loosely, and a distortion that wasn't calculated might trap it. If it is counted, then by DD-RSH-CAM's own states, at +1, 0 and −1, (+1/0) lies 0.11 eV above the valence-band top. The energy of so spread a hole depends on the cell. At its one k-point, the perfect crystal's highest filled level lies 0.23 eV below the valence-band top, and the hole gains up to 0.14 eV by exchange with itself."]}, "run_times": ["HSE06 single point, with a search for lower states, in our DFT code (54 atoms): 113 s on 8 vCPUs (AMD EPYC).", "HSE06 relaxation, with a search for lower states, in our DFT code (54 atoms): 66 s on 8 vCPUs (AMD EPYC).", "HSE06 band edges of the host in our DFT code (2 atoms): 5 s on 16 vCPUs (AMD EPYC).", "HSE06 relaxation, with a search for lower states, in our DFT code, 3 runs (54 atoms): 12 to 22 s each on one H200.", "DD-RSH-CAM single point, with a search for lower states, in our DFT code (54 atoms): 104 s on 8 vCPUs (AMD EPYC).", "DD-RSH-CAM relaxation, with a search for lower states, in our DFT code (54 atoms): 64 s on 8 vCPUs (AMD EPYC).", "DD-RSH-CAM band edges of the host in our DFT code (2 atoms): 7 s on 16 vCPUs (AMD EPYC).", "DD-RSH-CAM relaxation, with a search for lower states, in our DFT code, 3 runs (54 atoms): 22 to 29 s each on one H200.", "HSE06 single point, with a search for lower states, in our DFT code (54 atoms): 12 s on one H200.", "DD-RSH-CAM single point, with a search for lower states, in our DFT code (54 atoms): 18 s on one H200.", "HSE06 single point of a reference in our DFT code, 2 runs (1 to 2 atoms): 7 to 15 s each on 8 vCPUs (AMD EPYC).", "r²SCAN single point, with a search for lower states, in our DFT code, 3 runs (54 atoms): 35 to 130 s each on 8 vCPUs (AMD EPYC, Intel Xeon).", "r²SCAN single point of a reference in our DFT code, 2 runs (1 to 2 atoms): 2 to 4 s each on 8 vCPUs (AMD EPYC)."]}